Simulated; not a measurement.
{"formula": "FeSi2", "space_group": "Cmce", "property": "sound speeds, the Debye temperature, and rough estimates of the thermal conductivity", "method": {"name": "Christoffel's equation for sound, starting from the crystal as relaxed in PBEsol", "program": "dft", "run_in": "PBEsol", "by_quantity": ["Debye temperature, longitudinal speed of sound, transverse speed of sound: PBEsol, from the elastic constants"], "in_general": "The elastic constants, from strained cells in the ground state's own method, give the speeds and the Debye temperature. Cahill's model gives the conductivity of a glass, and Slack's formula a rough one for the crystal, with no scattering calculated and the anharmonicity guessed from Poisson's ratio. In our test on 51 measured crystals, with r²SCAN's elastic constants, Slack's was typically off by a factor of 2.6, either way. The ground state's own program gives the stresses. Our own scripts fit the elastic constants to them, and apply the published formulas."}, "values": {"longitudinal_sound_speed_of_a_polycrystal_in_km/s": 8.61, "shear_sound_speed_of_a_polycrystal_in_km/s": 5.19, "Debye_mean_of_the_sound_speeds_in_km/s": 5.73, "highest_sound_speed_in_any_direction_in_km/s": 8.94, "lowest_sound_speed_in_any_direction_in_km/s": 4.98, "acoustic_impedance_of_a_polycrystal_in_MRayl": 43.9, "Debye_temperature_from_the_elastic_constants_in_K": 742, "least_lattice_thermal_conductivity_at_300_K_by_Cahill's_model_in_W/(m_K)": 1.45, "lattice_thermal_conductivity_at_300_K_by_Slack's_formula_in_W/(m_K)": 25.4}, "structure": {"cell": {"a": 9.783, "b": 7.708, "c": 7.745}, "sites": [["Fe", "8d", 0.2162, 0, 0], ["Fe", "8f", 0, 0.1922, 0.1874], ["Si", "16g", 0.1265, 0.0449, 0.7266], ["Si", "16g", 0.1284, 0.2263, 0.4499]], "relaxed_in": "PBEsol", "starting_structure": "a measured one from the Crystallography Open Database"}, "notes_on_the_results": {"notes": ["Sound, from the elastic constants by the DFT code's PBEsol: in a polycrystal 8.61 km/s lengthwise and 5.19 in shear, from a bulk modulus of 195 GPa, a shear modulus of 137 GPa and a density of 5.10 g/cm³. Its acoustic impedance is 43.9 MRayl.", "The three waves' speeds in km/s are 8.36, 5.08 and 4.98 along a; 8.89, 5.34 and 5.08 along b; 8.83, 5.34 and 4.98 along c. Over all directions they range from 4.98 to 8.94.", "Debye temperature: 742 K, from a mean speed of 5.73 km/s, which is over the single crystal's directions and weights the slowest waves most.", "Cahill's model gives 1.45 W/(m K) at 300 K for the conductivity that its lattice would have as a glass, which is roughly the least that it could have.", "Slack's formula gives 25 W/(m K) at 300 K, for 24 atoms in the primitive cell and a Grüneisen parameter of 1.35, which is only guessed from Poisson's ratio, 0.22. No scattering of phonons was calculated."]}, "run_times": {"this_calculation": ["PBEsol relaxation in a fixed cell for the elastic constants, 6 runs (24 atoms, 192 k-points, 4 steps): 20 to 41 s each on 16 vCPUs, summing to 3.4 min."]}}